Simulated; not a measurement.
{"formula": "TiS2", "space_group": "P-3m1", "property": "orbital make-up of the electronic states", "method": {"name": "r²SCAN+rVV10, with Löwdin's projections of the states", "program": "our DFT code", "known_error": "In our tests on 61 crystals, our DFT code and VASP agreed within 0.05 eV on a centre and 1 point on a share nine times in ten, but another choice of orbitals often changes a share by 10 to 60% of itself, and typically moves a centre by 0.1 eV, or by 0.3 for an early metal's d and 0.7 for a metal's p."}, "notes": ["Our DFT code projects the states on free atoms' orbitals, made orthogonal by Löwdin's method, and our own script averages over energy, so counts and shares are approximate.", "A shell's centre is the mean energy of the middle 80% of its filled states, over all its element's atoms, and its marks are the means around their 10% and 90% points. Its count includes its share of the bonds, so a formally empty shell has one too.", "Energies are from the valence-band top, and states are counted down to −17 eV. A shell may have gaps between its marks, so its centre is a mean and needn't be a level. Weight in a distant band can pull a mark far out, and the centre too.", "The shares of the highest filled and the lowest empty state are means over any states that are degenerate with them. Those within 0.3 eV can differ, since a flatter band nearby can outweigh that state.", "The rest of the states lies in shells that aren't named, such as most elements' outer s, or in no orbital, as between the atoms. Most metals' empty p shells aren't projected on, so their neighbours' counts and shares take in part of that weight."], "caution": "The crystal's structure or ground state is in some doubt; see the notes after the results.", "structure": {"cell": {"a": 3.411, "c": 5.74}, "sites": [["Ti", "1a", 0, 0, 0], ["S", "2d", "1/3", "2/3", 0.2448]], "relaxed_in": "r²SCAN+rVV10", "starting_structure": "a measured one from the Crystallography Open Database"}, "values": {"filled_shells": {"Ti 3d": {"electrons_per_atom": 2.6, "centre_eV": null, "lower_mark_eV": null, "upper_mark_eV": -1.7}, "S 3p": {"electrons_per_atom": 4.5, "centre_eV": -3.02, "lower_mark_eV": -4.8, "upper_mark_eV": -1.3}}, "shares_within_0.3_eV_of_the_valence_band_top_percent": {"S 3p": 92, "Ti 3d": 7, "the rest": 1}, "shares_within_0.3_eV_of_the_conduction_band_bottom_percent": {"Ti 3d": 79, "S 3p": 15, "the rest": 5}, "shares_of_the_highest_filled_state_percent": {"S 3p": 99, "the rest": 1}, "shares_of_the_lowest_empty_state_percent": {"Ti 3d": 83, "S 3p": 12, "the rest": 5}}, "ground_state": {"method": "r²SCAN+rVV10", "program": "our DFT code", "energy_above_hull_meV_per_atom": 0, "magnetic_order": "none"}, "notes_on_the_results": {"notes": ["Part of Ti 3d lies far down, among the s bands, which pull its lower mark down to −8.2 eV, and can pull its centre too, which comes out at −3.32 eV, so neither is given as a value.", "The remaining notes are on the crystal's structure and ground state.", "In r²SCAN+rVV10, a gap as narrow as this crystal's is often half the real one, or less."]}, "run_times": {"this_property": ["Our DFT code, r²SCAN+rVV10 single point with density of states (3 atoms, 500 k-points, 3,610-point k-mesh for the density of states): 13 s on 4 vCPUs (Intel Xeon)."]}}